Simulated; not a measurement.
{"formula": "MnRh2O4", "space_group": "Fd-3m", "property": "infrared spectrum", "method": {"name": "r²SCAN+U (U = 1.7 eV on Mn), from the harmonic vibrations at Γ and the Born charges, with those charges from Berry phases, and with the electronic permittivity in HSE06", "program": "dft", "known_error": "In our tests of r²SCAN on 200 measured infrared and Raman lines of 41 crystals, half of the frequencies were within 1.6% and nine in ten within 7%, soft ones worst, but no intensity was compared with a measurement; none of those tests was on a magnet."}, "notes": ["In our tests HSE06's electronic permittivity was 5% below the measured one in MnO, and 7 to 25% below PBEsol+U's in four oxides.", "By symmetry, the optical modes are A1g + Eg + 3T2g, seen in Raman spectra alone; 4T1u, seen in infrared spectra alone; and 2A2u + 2Eu + T1g + 2T2u, seen in neither.", "Only a few kinds of bond are examined in naming a mode's motion, so it may also stretch others.", "The lines are at their harmonic, transverse frequencies. Stability away from Γ wasn't calculated. Intensities are areas, averaged over directions and for a mole of the formula as it's written. A relative one has the largest as 100, and is null where symmetry forbids the line. Only the main shares of the kinetic energy are given.", "The remaining notes are on the crystal's structure and ground state.", "In our tests on oxides, the gap in r²SCAN with a U missed measured ones by 0.5 eV on average, and was about as often too wide as too narrow.", "r²SCAN+U can choose the wrong magnetic order, or give one to a crystal that really has none."], "structure": {"origin_choice": 2, "cell": {"a": 8.634}, "sites": [["Mn", "8a", 0.125, 0.125, 0.125], ["Rh", "16d", 0.5, 0.5, 0.5], ["O", "32e", 0.2627, 0.2627, 0.2627]], "relaxed_in": "r²SCAN+U (U = 1.7 eV on Mn)", "starting_structure": "a calculated one from the Materials Project"}, "values": {"infrared_active_lines": 4, "strongest_line_cm-1": 514, "its_intensity_km_per_mol": 2976, "total_intensity_km_per_mol": 3723, "highest_polar_longitudinal_frequency_cm-1": 635, "lines": [{"frequency_cm-1": 175, "symmetry": "T2u", "relative_intensity": null, "raman_active": false, "kinetic_energy": "Rh 84%, O 16%"}, {"frequency_cm-1": 178, "symmetry": "T2g", "relative_intensity": null, "raman_active": true, "kinetic_energy": "Mn 94%"}, {"frequency_cm-1": 185, "symmetry": "T1u", "relative_intensity": 5, "raman_active": false, "kinetic_energy": "Mn 68%, Rh 26%"}, {"frequency_cm-1": 282, "symmetry": "Eu", "relative_intensity": null, "raman_active": false, "kinetic_energy": "Rh 96%"}, {"frequency_cm-1": 302, "symmetry": "T1u", "relative_intensity": 2, "raman_active": false, "kinetic_energy": "Rh 82%"}, {"frequency_cm-1": 378, "symmetry": "A2u", "relative_intensity": null, "raman_active": false, "kinetic_energy": "Rh 99%"}, {"frequency_cm-1": 447, "symmetry": "Eu", "relative_intensity": null, "raman_active": false, "kinetic_energy": "O 96%", "motion": "stretches Rh–O"}, {"frequency_cm-1": 459, "symmetry": "T2u", "relative_intensity": null, "raman_active": false, "kinetic_energy": "O 84%, Rh 16%", "motion": "stretches Rh–O"}, {"frequency_cm-1": 468, "symmetry": "T1g", "relative_intensity": null, "raman_active": false, "kinetic_energy": "O 100%", "motion": "stretches Rh–O"}, {"frequency_cm-1": 474, "symmetry": "Eg", "relative_intensity": null, "raman_active": true, "kinetic_energy": "O 100%", "motion": "stretches Rh–O"}, {"frequency_cm-1": 494, "symmetry": "T2g", "relative_intensity": null, "raman_active": true, "kinetic_energy": "O 96%", "motion": "stretches Rh–O"}, {"frequency_cm-1": 514, "symmetry": "T1u", "relative_intensity": 100, "raman_active": false, "kinetic_energy": "O 78%, Rh 21%", "motion": "stretches Rh–O"}, {"frequency_cm-1": 538, "symmetry": "T2g", "relative_intensity": null, "raman_active": true, "kinetic_energy": "O 98%", "motion": "stretches Rh–O and Mn–O"}, {"frequency_cm-1": 553, "symmetry": "T1u", "relative_intensity": 18, "raman_active": false, "kinetic_energy": "O 91%", "motion": "stretches Rh–O and Mn–O"}, {"frequency_cm-1": 586, "symmetry": "A2u", "relative_intensity": null, "raman_active": false, "kinetic_energy": "O 99%", "motion": "stretches Mn–O and Rh–O"}, {"frequency_cm-1": 602, "symmetry": "A1g", "relative_intensity": null, "raman_active": true, "kinetic_energy": "O 100%", "motion": "stretches Mn–O and Rh–O"}]}, "ground_state": {"method": "r²SCAN+U", "program": "dft", "energy_above_hull_meV_per_atom": 0, "magnetic_order": "antiferromagnetic"}, "notes_on_the_results": {"notes": ["The Born charges, as means over directions and each element's atoms, are 2.43 for Mn, 2.78 for Rh and −2.00 for O. A line's dipole needn't follow from the mean Born charges, since their principal values run from 2.11 to 4.11 for Rh. A flat surface's strongest phonon polariton, at which the permittivity is −1, lies at 619 cm⁻¹."]}, "run_times": {"this_property": ["r²SCAN+U finite-difference Γ-point phonons with their ground state (14 atoms, 5×5×5 k-mesh, spin-polarised): 2.9 min on 16 vCPUs (AMD EPYC).", "r²SCAN+U single point with Berry-phase polarisation, 2 runs (14 atoms, 6×6×6 k-mesh, spin-polarised): 76 s to 2.5 min each on 4 vCPUs (AMD EPYC).", "r²SCAN+U single point with Berry-phase polarisation, 3 runs (14 atoms, 6×6×6 k-mesh, spin-polarised): 72 to 76 s each on 16 vCPUs (AMD EPYC), summing to 3.7 min.", "HSE06 single point (14 atoms, 4×4×4 k-mesh, spin-polarised): 44 s on 16 vCPUs (AMD EPYC).", "HSE06 DFPT permittivity and Born charges with their ground state (14 atoms, 4×4×4 k-mesh, 4×4×4 k-mesh for the field's response in a reduced basis, 2×2×2 k-mesh for the exact exchange in that response, spin-polarised): 9.2 min on 32 vCPUs (AMD EPYC).", "Together these used 7.1 vCPU-hours."]}}